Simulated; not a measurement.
{"formula": "NaCl", "space_group": "Fm-3m", "property": "the elastic constants, and the bulk, shear and Young's moduli", "method": {"name": "small strains, starting from the crystal as relaxed in vdW-DF-cx", "program": "VASP 6.6.1", "run_in": "vdW-DF-cx", "as_run": ["VASP strained the relaxed crystal, in vdW-DF-cx."], "in_general": "The cell is strained slightly along each independent direction, its atoms are relaxed, and the elastic constants are read from the stresses, in the ground state's own method and magnetic order. The moduli are Hill's means for a dense polycrystal at 0 K. They say how a perfect crystal gives at first, and nothing of when it yields or breaks. Our DFT code, VASP or ABINIT gives the forces and stresses, and our own scripts fit the constants to them. Outside our DFT code they also relax the atoms, and they correct VASP's stress for its cutoff."}, "notes": ["VASP strained the relaxed crystal, in vdW-DF-cx."], "values": {"bulk_modulus_in_GPa": 24, "shear_modulus_in_GPa": 16, "Young's_modulus_in_GPa": 38}, "structure": {"cell": {"a": 5.656}, "sites": [["Na", "4a", 0, 0, 0], ["Cl", "4b", 0.5, 0.5, 0.5]], "relaxed_in": "vdW-DF-cx", "starting_structure": "a measured one from the Crystallography Open Database"}, "notes_on_the_results": {"notes": ["Elastic constants in GPa (atoms relaxed under strains of about 1%): C₁₁ = 54.7, C₁₂ = 9.2, C₄₄ = 12.0.", "A polycrystal, by Hill's mean: bulk modulus 24.4 GPa, shear modulus 15.5 GPa, Young's modulus 38.4 GPa, Poisson's ratio 0.24."]}, "run_times": {"this_calculation": ["The learned potential PET-OMat, finite-difference Hessian to precondition DFT's relaxation, 2 runs (2 atoms): 1 s each on 4 vCPUs (AMD EPYC).", "VASP, vdW-DF-cx relaxation in a fixed cell for the elastic constants, 2 runs (2 atoms, 432 k-points, 1 step): 15 to 25 s each on 16 vCPUs (AMD EPYC).", "Together these used 11 vCPU-minutes."]}}